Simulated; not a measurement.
{"formula": "LiAg2Bi3Se6", "space_group": "C2/m", "property": "orbital make-up of the electronic states", "method": {"name": "r²SCAN+rVV10, with Löwdin's projections of the states", "program": "our DFT code", "known_error": "In our tests on 61 crystals, our DFT code and VASP agreed within 0.05 eV on a centre and 1 point on a share nine times in ten, but another choice of orbitals often changes a share by 10 to 60% of itself, and typically moves a centre by 0.1 eV, or by 0.3 for an early metal's d and 0.7 for a metal's p."}, "notes": ["Our DFT code projects the states on free atoms' orbitals, made orthogonal by Löwdin's method, and our own script averages over energy, so counts and shares are approximate.", "A shell's centre is the mean energy of the middle 80% of its filled states, over all its element's atoms, and its marks are the means around their 10% and 90% points. Its count includes its share of the bonds, so a formally empty shell has one too.", "Energies are from the valence-band top, and states are counted down to −12 eV, or −17 for Bi 6s, Bi 6p and Se 4p. A shell may have gaps between its marks, so its centre is a mean and needn't be a level. Weight in a distant band can pull a mark far out, and the centre too.", "The shares of the highest filled and the lowest empty state are means over any states that are degenerate with them. Those within 0.3 eV can differ, since a flatter band nearby can outweigh that state.", "The rest of the states lies in shells that aren't named, such as most elements' outer s, or in no orbital, as between the atoms. Most metals' empty p shells aren't projected on, so their neighbours' counts and shares take in part of that weight.", "These states are calculated without spin–orbit coupling, which would split Bi 6p and Se 4p, and could mix or swap the make-up of the band edges.", "The remaining notes are on the crystal's structure and ground state.", "r²SCAN+rVV10 puts Cu's and Ag's filled d levels too high, so such a compound's gap is typically 0.6 to 1.1 eV too narrow, and can close.", "With spin–orbit coupling a gap in r²SCAN+rVV10 is usually too narrow, so it needn't be nearer the real one than the gap without."], "values": {"filled_shells": {"Ag 4d": {"electrons_per_atom": 9.9, "centre_eV": -3.64, "lower_mark_eV": -4.6, "upper_mark_eV": -2.1}, "Bi 6s": {"electrons_per_atom": 2.0, "centre_eV": -10.63, "lower_mark_eV": -14.0, "upper_mark_eV": -4.0}, "Bi 6p": {"electrons_per_atom": 2.3, "centre_eV": null, "lower_mark_eV": null, "upper_mark_eV": -1.7}, "Se 4p": {"electrons_per_atom": 4.7, "centre_eV": -2.84, "lower_mark_eV": -5.3, "upper_mark_eV": -0.9}}, "shares_within_0.3_eV_of_the_valence_band_top_percent": {"Se 4p": 73, "Ag 4d": 14, "Bi 6s": 8, "Bi 6p": 3, "the rest": 2}, "shares_within_0.3_eV_of_the_conduction_band_bottom_percent": {"Bi 6p": 60, "Se 4p": 10, "Ag 4d": 1, "the rest": 29}, "shares_of_the_highest_filled_state_percent": {"Se 4p": 74, "Ag 4d": 15, "Bi 6s": 9, "Bi 6p": 1, "the rest": 2}, "shares_of_the_lowest_empty_state_percent": {"Bi 6p": 66, "Se 4p": 1, "the rest": 33}}, "structure": {"cell": {"a": 17.748, "b": 4.13, "c": 8.099, "beta": 101.52}, "sites": [["Li", "2a", 0, 0, 0], ["Ag", "4i", 0.3337, 0, 0.6711], ["Bi", "2c", 0, 0, 0.5], ["Bi", "4i", 0.3334, 0, 0.1687], ["Se", "4i", 0.1612, 0, 0.0859], ["Se", "4i", 0.1694, 0, 0.5709], ["Se", "4i", 0.5003, 0, 0.2409]], "relaxed_in": "r²SCAN+rVV10", "starting_structure": "a calculated one from the Alexandria database"}, "ground_state": {"method": "r²SCAN+rVV10", "program": "our DFT code", "energy_above_hull_meV_per_atom": 2, "magnetic_order": "none"}, "notes_on_the_results": {"notes": ["Part of Bi 6p lies far down, among the s bands, which pull its lower mark down to −11.2 eV, and can pull its centre too, which comes out at −4.33 eV, so neither is given as a value."]}, "run_times": {"this_property": ["Our DFT code, r²SCAN+rVV10 single point with density of states (12 atoms, 196 k-points, 1,372-point k-mesh for the density of states): 37 s on 16 vCPUs (AMD EPYC)."]}}